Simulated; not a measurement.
{"formula": "YPt4Ag", "space_group": "F-43m", "property": "optical response and colour of a metal", "method": {"name": "r²SCAN", "program": "dft", "known_error": "In our tests on 21 metals, its reflectance near 633 nm missed the measured one by 4 percentage points in the median, but by 19 to 28 in copper, TiN and AuAl₂, and in an earlier test by 38 in VN."}, "notes": ["The spectrum is that of independent particles, without local fields or spin–orbit coupling. The free electrons' damping isn't calculated, but taken as 0.1 eV. The transitions between bands are smeared by 0.1 eV, and their lifetimes, which would smooth peaks and dips, are left out.", "A reflectance is a flat surface's at normal incidence, and the colour is that of its mirror reflection in daylight. They and ε are means over polarisations. The film is free-standing and has that mean ε, and the sunlight is AM1.5G. The sphere is far smaller than the wavelength, and a value for a range is a mean over photon energy. The dip is the lowest clear local minimum from 390 to 750 nm, and its place is only rough.", "The lowest plasmon is taken as the first energy at which ε₁ rises through zero with an ε₂ under 2, or under 5 if that zero is sharp."], "values": {"unscreened_plasma_energy_of_free_electrons_eV": 5.07, "lowest_plasmon_eV": null, "interband_onset_eV": null, "reflectance_percent": {"450 nm": 62, "550 nm": 55, "633 nm": 55, "650 nm": 56}, "permittivity_at_633_nm": {"ε1": -2.4, "ε2": 19}, "dip_in_reflectance": {"wavelength_nm": 530, "reflectance_percent": 54}, "interband_ε2": {"0.5 eV": 44, "0.75 eV": 41, "1 eV": 43, "1.25 eV": 38, "1.5 eV": 29, "2 eV": 19, "3 eV": 12, "5 eV": 7.8}, "plasmonic_quality_−ε1/ε2_at_633_nm": 0.12, "colour_CIELAB": {"L*": 79, "a*": 2, "b*": -6, "C*": 6}, "sunlight_absorbed_by_an_opaque_piece_percent": 37, "daylight_through_a_10_nm_film_percent": 22, "absorption_of_a_small_sphere_in_water_um2_per_um3": {"400 to 700 nm": 15, "700 to 1350 nm": 4.5}, "mean_interband_ε2_from_800_to_2500_nm": 38}, "structure": {"cell": {"a": 7.523}, "sites": [["Y", "4a", 0, 0, 0], ["Pt", "16e", 0.6245, 0.6245, 0.6245], ["Ag", "4c", 0.25, 0.25, 0.25]], "relaxed_in": "r²SCAN", "starting_structure": "a calculated one from the Alexandria database"}, "ground_state": {"method": "r²SCAN", "program": "dft", "energy_above_hull_meV_per_atom": 0, "magnetic_order": "none"}, "notes_on_the_results": {"notes": ["The mean ε₁ first rises through zero at 4.66 eV, but with an ε₂ of 6.8 that is too damped to count as a plasmon. The mean ε has no plasmon up to 24 eV.", "The mean ε₂ of the transitions between bands is already over 1 at 0.3 eV, the lowest energy that is looked at, so no onset is given.", "The absorption of a small sphere of it in water has no strong, clear peak between 0.5 and 5 eV, but rises to 59 μm² per μm³ by 5 eV. The sphere's plasmon needs ε₁ near −3.5 and a small ε₂."]}, "run_times": {"this_property": ["r²SCAN single point with independent-particle optics (6 atoms, 8×8×8 k-mesh, 109 bands, k·p interpolation between the k-points): 30 s on 4 vCPUs (AMD EPYC)."]}}